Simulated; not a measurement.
{"formula": "Co(H3PO4)2(H2PO4)2", "space_group": "P-1", "property": "magnetic ordering temperature, exchange couplings and magnons", "method": {"name": "r²SCAN+U+rVV10 (U = 2.3 eV on Co) fit to collinear orders' energies, with a classical Monte Carlo", "program": "The DFT code and UppASD 6.0.2", "known_error": "On oxides and fluorides with a U it was mostly too low, and came within a quarter of the measured ordering temperature for 7 of 9 in our first test but only 1 of 11 in a second, where it gave 0.1 to 2 times the measured one, and it was far too high for a ferromagnetic iodide."}, "notes": ["These values belong to the calculated collinear order, which may well not be the real one, and another order would have others.", "The couplings are from the energies of collinear orders, with the relaxed crystal held. 14 runs were made, in cells of up to 62 atoms. The k-meshes have 16 to 27 points.", "The model leaves out anisotropy, which can hold a collinear order against a small gain.", "The Curie–Weiss temperature is much rougher than an ordering temperature, and can have the wrong sign where couplings compete.", "A coupling's neighbours are the number of such pairs that an atom of its first site has, on average.", "With the same couplings, quantum spins S would have mean-field and Curie–Weiss temperatures (S + 1)/S times as large as these classical ones.", "With a U the couplings and magnons may still be too strong. Classical spins order too low, which can hide that in the temperature.", "The remaining notes are on the crystal's structure and ground state.", "In our tests on oxides, the gap in r²SCAN with a U missed measured ones by 0.5 eV on average, and was about as often too wide as too narrow.", "r²SCAN+U+rVV10 can choose the wrong magnetic order, or give one to a crystal that really has none."], "caution": "Some of these results are doubtful; see the notes after them.", "values": {"curie_temperature_K": null, "mean_field_temperature_K": null, "curie_weiss_temperature_K": -2.6, "model_keeps_the_order": false, "magnon_bandwidth_meV": null, "mean_spins_with_what_they_induce_μB": {"Co": 3.0}, "chief_couplings": [{"pair": "Co–Co", "distance_Å": 5.25, "neighbours": 2, "J_meV": -0.33}, {"pair": "Co–Co", "distance_Å": 7.11, "neighbours": 2, "J_meV": -0.01}, {"pair": "Co–Co", "distance_Å": 8.66, "neighbours": 2, "J_meV": 0.0}]}, "structure": {"cell": {"a": 5.249, "b": 7.114, "c": 7.97, "alpha": 100.24, "beta": 97.46, "gamma": 92.47}, "sites": [["Co", "1a", 0, 0, 0], ["H", "2i", 0.0135, 0.6343, 0.7596], ["H", "2i", 0.2288, 0.1338, 0.5762], ["H", "2i", 0.3473, 0.3206, 0.9622], ["H", "2i", 0.3659, 0.9095, 0.2643], ["H", "2i", 0.3999, 0.4199, 0.3597], ["P", "2i", 0.0494, 0.3262, 0.7506], ["P", "2i", 0.433, 0.828, 0.7705], ["O", "2i", 0.0965, 0.495, 0.2762], ["O", "2i", 0.106, 0.2333, 0.5667], ["O", "2i", 0.107, 0.8119, 0.1734], ["O", "2i", 0.1617, 0.8189, 0.8164], ["O", "2i", 0.3073, 0.3972, 0.8683], ["O", "2i", 0.3512, 0.1662, 0.0825], ["O", "2i", 0.4443, 0.6503, 0.6244], ["O", "2i", 0.467, 0.0108, 0.6875]], "relaxed_in": "r²SCAN+U+rVV10 (U = 2.3 eV on Co)", "starting_structure": "a calculated one from the Materials Project"}, "ground_state": {"method": "r²SCAN+U+rVV10", "program": "dft", "energy_above_hull_meV_per_atom": 0, "magnetic_order": "ferromagnetic", "kind_of_order_is_decided_in_this_method": false}, "notes_on_the_results": {"notes": ["They are fitted to E = −Σ J e·e over pairs of unit vectors, so a positive J favours parallel spins. There are 5 couplings, out to 9.0 Å, which take in those of longer bonds. Of the couplings, 2 are too small to tell from none, and taken as none. The fit misses the energies by 0.00 meV per spin, where those energies span 0.68 meV per spin. One of the orders lies 0.68 meV per spin below the calculated order.", "All of one atom's couplings add up to: Co −0.68 meV.", "Cooled in UppASD, the model ends in a spiral or canted state, 0.68 meV per spin below this order. In that state the Co–Co pairs at 5.25 Å that are parallel in this order have a mean cosine of −1.00, and the Co–Co pairs at 7.11 Å that are parallel in this order have a mean cosine of −1.00.", "In a classical Monte Carlo (UppASD) the cooled state orders at 0.53 K, against 2.6 K in mean field. Since that state isn't the collinear order that was calculated, neither of its temperatures is given as a value. In one direction its order has next to no stiffness, since its layers or chains are hardly coupled or since couplings cancel, and a lone layer or chain of such spins never quite orders. So the Monte Carlo's figure is only an estimate: the temperature at which the order spreads across the finite sample that was simulated, or across one of its layers. Whether and where the real crystal orders would depend on its anisotropy and on quantum fluctuations, which are left out.", "The remaining notes are on the crystal's structure and ground state.", "The magnetic order is undecided, since the lowest states are too close to rank with confidence."]}, "run_times": {"this_property": ["r²SCAN+U+rVV10 single point, 14 runs (62 atoms, spin-polarised): from 15 s (16 k-points) to 32 s (24 k-points) on 16 vCPUs, summing to 5.4 min.", "UppASD, classical Heisenberg Monte Carlo temperature scan with the model's ground state (1 spin and 3 couplings per cell, supercells of some thousands of spins): 39 s on 16 vCPUs (AMD EPYC).", "Together these used 97 vCPU-minutes."]}}